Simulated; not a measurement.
{"formula": "SiSe2", "space_group": "Ibam", "property": "relaxed structure and ground state", "method": {"name": "optB88-vdW", "program": "VASP 6.6.1", "in_general": "The crystal is relaxed with density functional theory in VASP, a plane-wave PAW code, using optB88-vdW, a nonlocal van der Waals functional, with spin. DFT starts from a learned potential's guess (PET-MAD or PET-OMat) where that lies near the starting structure, and from the starting structure too where the guess goes far. A few collinear magnetic orders are tried wherever a moment survives, and the relaxation keeps the starting symmetry unless such an order lowers it. All this is at 0 K, for perfectly ordered crystals, without zero-point energy, spin–orbit coupling or a Hubbard U. VASP gives the energies, forces and stresses, and our own optimiser moves the atoms and the cell, with the stress corrected for the finite cutoff."}, "values": {"volume_Å3_per_atom": 28.3, "density_g_per_cm3": 3.64, "formation_energy_eV_per_atom": -0.371, "band_gap_eV": 1.46, "least_direct_gap_eV": 1.71, "magnetic_order": "none"}, "structure": {"cell": {"a": 5.96, "b": 9.606, "c": 5.931}, "sites": [["Si", "4a", 0, 0, 0.25], ["Se", "8j", 0.2194, 0.125, 0]], "relaxed_in": "optB88-vdW", "starting_structure": "a measured one from the Crystallography Open Database", "before_relaxation": {"space_group": "Ibam", "cell": {"a": 5.998, "b": 9.669, "c": 5.851}, "sites": [["Si", "4a", 0, 0, 0.25], ["Se", "8j", 0.2116, 0.1234, 0]]}}, "measured": ["Measured at an unlisted temperature: a = 5.998 Å, b = 9.669 Å and c = 5.851 Å (Peters and Krebs, Acta Crystallographica B 38, 1270, 1982; COD 2107125). The relaxed volume is 0.1% larger. In the measured cell, the relaxed fractional coordinates put every atom within 0.05 Å of its measured place."], "notes_on_the_results": {"notes": ["Relaxed SiSe₂: space group Ibam, 6 atoms in the primitive cell, 28.30 Å³ per atom, 3.64 g/cm³", "Neighbours: Si has 4 Se at 2.31 Å [SiSe₄ tetrahedron, angles 100 to 117°]. Se has 2 Si at 2.31 Å (80° apart). The shortest Si–Si distance is 2.97 Å.", "The strongest bonds, judged by their lengths, form chains, and the shortest contact between those is Se–Se at 3.83 Å.", "Formation energy: −0.371 eV per atom, from Si (space group Fd-3m) and trigonal Se (space group P3_121).", "Magnetism: no moments survive from a start with parallel spins.", "Band gap (optB88-vdW): 1.46 eV, indirect, from a point near k = (0.59, 0, 0) to the zone-boundary point k = (0, 1, 0). The least direct gap is 1.71 eV, at the zone-boundary point k = (0, 1, 0). Here k is in the reciprocal axes of the conventional cell."]}, "run_times": {"this_calculation": ["VASP, optB88-vdW single point (6 atoms, 3×3×3 k-mesh, spin-polarised, light settings): 17 s on 16 vCPUs (AMD EPYC).", "The learned potential PET-OMat, finite-difference Hessian to precondition DFT's relaxation, 2 runs (6 atoms): 9 s each on 4 vCPUs (AMD EPYC).", "VASP, optB88-vdW relaxation, 2 runs (6 atoms): 80 s (5×5×5 k-mesh, 3 steps) and 2.0 min (3×3×3 k-mesh, 6 steps) on 16 vCPUs.", "VASP, optB88-vdW single point with band energies (6 atoms, 72 k-points, bands at 89 k-points): 48 s on 16 vCPUs (AMD EPYC).", "Together these used 71 vCPU-minutes."]}}